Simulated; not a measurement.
{"formula": "Ba5Ag4Zn", "space_group": "P4/mmm", "property": "relaxed structure and formation energy", "method": {"name": "r²SCAN", "program": "dft", "known_error": "On alloys and other crystals with few anions or none in our tests, it missed measured formation enthalpies by 0.05 eV per atom and volumes by 1.5% on average. Its competing phases and elements may have used any of our builds. Put on one zero, their energies agreed within 0.13 meV per atom in nine of ten, but about one magnetic run in fifty ended in another state."}, "notes": ["A learned potential took the relaxation's first steps, and DFT finished it. No distortion of lower symmetry was looked for, except any that an order of spins or orbitals brings, so the crystal may be unstable against one.", "The hull is built from a list of measured and predicted phases of these elements, in the same method. Most of those were relaxed by a learned potential and then loosely by DFT, which in a few left the potential's cell as it was.", "In our tests the cohesive energies of 22 transition metals missed by 0.4 eV per atom on average, and a compound carries its elements' errors in proportion.", "The states at the Fermi level are averaged over about 0.1 eV.", "A label such as Ba1 counts that element's sites, in the structure's order.", "The formation energy is relative to bcc Ba, fcc Ag and hcp Zn.", "Our list of phases has no other structure of this formula, so none was compared."], "structure": {"cell": {"a": 4.08, "c": 20.395}, "sites": [["Ba", "1a", 0, 0, 0], ["Ba", "2g", 0, 0, 0.2001], ["Ba", "2g", 0, 0, 0.4014], ["Ag", "2h", 0.5, 0.5, 0.1003], ["Ag", "2h", 0.5, 0.5, 0.3], ["Zn", "1d", 0.5, 0.5, 0.5]], "relaxed_in": "r²SCAN", "before_relaxation": {"source": "a calculated one from the Alexandria database", "space_group": "P4/mmm", "cell": {"a": 4.127, "c": 20.497}, "sites": [["Ba", "1a", 0, 0, 0], ["Ba", "2g", 0, 0, 0.1994], ["Ba", "2g", 0, 0, 0.4007], ["Ag", "2h", 0.5, 0.5, 0.0998], ["Ag", "2h", 0.5, 0.5, 0.3002], ["Zn", "1d", 0.5, 0.5, 0.5]]}}, "values": {"formation_energy_eV_per_atom": -0.212, "energy_above_hull_meV_per_atom": 40, "cohesive_energy_eV_per_atom": 2.53, "band_gap_eV": 0.0, "states_at_fermi_level_per_eV_per_atom": 0.91, "unenhanced_sommerfeld_coefficient_mJ_per_K2_per_mol_of_atoms": 2.14, "density_g_per_cm3": 5.79, "volume_Å3_per_atom": 33.96, "magnetic_order": "none", "dimensions_of_bonding": 3, "is_polar": false, "nearest_neighbours_Å": {"Ba–Zn": 3.52, "Ba–Ag": 3.53}, "neighbours": {"Ba1": "8 Ag at 3.54 Å and 6 Ba at 4.08 Å", "Ba2": "8 Ag at 3.53 Å and 6 Ba (5 at 4.08 and 1 at 4.11 Å)", "Ba3": "4 Zn at 3.52 Å, 4 Ag at 3.55 Å and 6 Ba (1 at 4.02, 4 at 4.08 and 1 at 4.11 Å)", "Ag1": "8 Ba (4 at 3.53 and 4 at 3.54 Å) [cube]", "Ag2": "8 Ba (4 at 3.53 and 4 at 3.55 Å)", "Zn": "8 Ba at 3.52 Å [cube]"}, "lowest_mixture_of_other_formulas": [{"formula": "BaAg", "space_group": "Pnma", "share_of_atoms": 0.8, "formation_energy_eV_per_atom": -0.267, "structure_is_from": "the Materials Project"}, {"formula": "Ba2Zn3", "space_group": "Immm", "share_of_atoms": 0.125, "formation_energy_eV_per_atom": -0.215, "structure_is_from": "Alexandria"}, {"formula": "Ba2Zn", "space_group": "I4/mmm", "share_of_atoms": 0.075, "formation_energy_eV_per_atom": -0.149, "structure_is_from": "the Materials Project"}], "energy_above_that_mixture_meV_per_atom": 40}, "notes_on_the_results": {"notes": ["No lower state came from starting with parallel spins."]}, "run_times": {"relaxation_and_ground_state": ["The learned potential PET-MAD, first guess at the structure, which DFT may not use (10 atoms): 12 s on 4 vCPUs (AMD EPYC).", "r²SCAN single point, 5 runs (10 atoms): from 11 s (98 k-points, light settings) to 31 s (288 k-points) on 4 vCPUs, summing to 1.8 min.", "r²SCAN relaxation (10 atoms, 128 k-points, 4 steps): 11 s on 16 vCPUs (AMD EPYC).", "r²SCAN single point with band energies (10 atoms, 128 k-points, bands at 96 k-points): 13 s on 16 vCPUs (AMD EPYC).", "Together these used 15 vCPU-minutes."]}}